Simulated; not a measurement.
{"material": "RhSn on 6H-SiC(000-1)", "family": "contacts to silicon carbide", "design": {"semiconductor": "6H-SiC", "face": "(000-1)", "contact": "RhSn"}, "name": "RhSn on 6H-SiC(000-1)", "semiconductor": "6H-SiC", "semiconductor_face": "(000-1)", "contact": "RhSn", "contact_structure": "relaxed from COD 1538742", "contact_space_group": "P2_13", "spin": "none, so any magnetic order is left out", "terminating_element": null, "segregated_element": null, "method": "Periodic cells of alternating semiconductor and contact, each with two interfaces and its own orientation of the contact, which takes the strain. The learned potential PET-MAD chose each cell's endings and arrangement. Our DFT code then relaxed all but the semiconductor's middle in r²SCAN (PAW, 480 eV). A barrier joins r²SCAN's Fermi level to the bulk's HSE06 band edges through the electrostatic potential in that middle, with spin–orbit coupling in the valence edge. It is the named face's, and the interface energy is the mean of that face's and the opposite one's. The interface energy is against the bulk semiconductor and the strained contact, whose strain energy is the learned potential's, at the chemical potentials given, which are in the middle of any range that is left free, and against the pure element for any added atoms. That with no reservoir has each cell at the potentials that favour it least, of those that the two crystals allow. A relaxation has settled once its forces are under 0.12 eV/Å and the next step promises under 0.03 eV, or once they are under 0.35 eV/Å and two steps have gained under 0.03 eV.", "check_against_measurements": {"summary": "This method failed its comparison with measurements on such contacts. Against 8 published barriers of cleanly laid or reacted contacts on bare 6H-SiC, it was 0.39 eV off (root mean square), and 0.18 eV too high on average. Seven more, on oxygen-covered 3C-SiC, were 0.71 eV too low. Over all 15, the difference between two contacts was 0.51 eV off, which is worse than the 0.41 eV of predicting none, and had the right sign in only 12 of 23 pairs that differ by 0.2 eV or more. Most compounds, and interface energies, are unchecked. The calculated gaps are 0.11 to 0.14 eV under the measured ones in Hara's thesis (Kyoto University). So these values are this method's, and aren't known to be a real contact's.", "properties": {}}, "notes": ["on this polar face the barrier is rough, as the potential's slope in the semiconductor's middle is followed in a straight line to the face", "every interface is clean and at 0 K; the search lets the outer 3 to 4 Å of each crystal mix, which for a reactive metal can take up most or all of the contact, as that may be only 11 Å thick", "the search is short and can miss the lowest arrangement, and the barriers have no image lowering or band bending", "the k-mesh is shifted to leave out the zone's centre, so states at a band's very edge aren't sampled; a negative barrier means that the Fermi level lies in the band, and its size is rough", "VASP supplied the band edges' small steps from the k-mesh to the true extrema, and the spin–orbit shift", "the search could add or remove outer atoms, so the element that meets the contact needn't be the one that usually ends this face"], "electron_barrier_eV": 1.28, "hole_barrier_eV": 1.63, "hse06_band_gap_eV": 2.91, "interface_energy_J_per_m2": 1.29, "interface_energy_with_no_reservoir_J_per_m2": 1.79, "values_are": "means over the cells", "cells_without_a_result": 0, "barrier_standard_error_eV": 0.19, "barrier_standard_error_is": "from the 0.27 eV by which such a contact's cells usually scatter", "chemical_potentials_against_the_elements_eV": {"Si": -0.36, "C": -0.36, "Rh": -0.52, "Sn": -0.52}, "cells": [{"contact_face": "(201)", "contact_strains_percent": [6.8, 3.4], "area_angstrom2": 65.6, "formula": "C64Rh25Si72Sn23", "electron_barrier_eV": 1.2, "hole_barrier_eV": 1.71, "interface_energy_J_per_m2": 1.21, "rough_electron_barrier_at_the_opposite_face_eV": 1.29, "k_mesh": [6, 2, 1], "largest_force_eV_per_angstrom": 0.063, "relaxation_settled": true, "thickest_mixed_layer_angstrom": 0.0, "contact_atoms": 48, "contact_atoms_over_3.6_angstrom_from_the_semiconductors": 30, "structure_from_the_learned_potential": {"lattice_angstrom": [[4.615, 2.664, 0.0], [-6.153, 10.658, 0.0], [3.017, -0.525, 35.569]], "species": ["Sn", "Sn", "Rh", "Rh", "Sn", "Rh", "Sn", "Rh", "Rh", "Rh", "Sn", "Sn", "Rh", "Sn", "Rh", "Sn", "Si", "Si", "Si", "Si", "Si", "Si", "Si", "Si", "Si", "C", "C", "C", "C", "C", "C", "C", "C", "Si", "Si", "Si", "Si", "Si", "Si", "Si", "Si", "C", "C", "C", "C", "C", "C", "C", "C", "Si", "Si", "Si", "Si", "Si", "Si", "Si", "Si", "C", "C", "C", "C", "C", "C", "C", "C", "Si", "Si", "Si", "Si", "Si", "Si", "Si", "Si", "C", "C", "C", "C", "C", "C", "C", "C", "Si", "Si", "Si", "Si", "Si", "Si", "Si", "Si", "C", "C", "C", "C", "C", "C", "C", "C", "Si", "Si", "Si", "Si", "Si", "Si", "Si", "Si", "C", "C", "C", "C", "C", "C", "C", "C", "Si", "Si", "Si", "Si", "Si", "Si", "Si", "Si", "C", "C", "C", "C", "C", "C", "C", "C", "Si", "Si", "Si", "Si", "Si", "Si", "Si", "Si", "C", "C", "C", "C", "C", "C", "C", "C", "Si", "Si", "Si", "Si", "Si", "Si", "Si", "Sn", "Rh", "Rh", "Rh", "Rh", "Rh", "Sn", "Sn", "Sn", "Rh", "Sn", "Sn", "Rh", "Rh", "Sn", "Rh", "Sn", "Rh", "Rh", "Sn", "Sn", "Rh", "Rh", "Sn", "Sn", "Rh", "Rh", "Sn", "Sn", "Rh", "Rh", "Sn"], "cartesian_positions_angstrom": [[-0.647, 3.667, -15.508], [-5.626, 10.486, -15.45], [-4.312, 8.114, -15.498], [-1.904, 6.077, -15.258], [-2.487, 10.201, -15.242], [1.278, 5.854, -15.163], [-0.1, 8.176, -14.935], [1.397, 2.172, -14.482], [3.369, 4.029, -14.347], [-4.484, 10.048, -13.006], [-2.938, 7.795, -12.996], [-2.287, 4.696, -12.927], [-1.175, 9.898, -12.935], [1.224, 4.417, -12.89], [-0.316, 6.72, -12.822], [-2.671, 12.176, -12.809], [0.304, 1.337, -12.637], [-4.592, 9.813, -10.548], [-1.501, 9.792, -10.539], [-0.036, 7.08, -10.503], [0.024, 1.771, -10.35], [-1.581, 4.436, -10.338], [-3.087, 7.112, -10.343], [1.526, 4.433, -10.315], [-3.055, 12.442, -10.285], [-3.059, 8.914, -9.831], [-0.004, 8.864, -9.807], [-1.49, 11.56, -9.788], [-0.029, 3.552, -9.757], [1.507, 6.208, -9.749], [-1.56, 6.21, -9.745], [3.08, 3.569, -9.73], [-4.596, 11.551, -9.728], [-3.068, 8.894, -7.917], [-0.004, 8.88, -7.904], [-1.513, 11.545, -7.898], [1.523, 6.222, -7.856], [-1.549, 6.221, -7.859], [-4.605, 11.538, -7.855], [-0.013, 3.555, -7.846], [3.079, 3.557, -7.835], [-4.598, 7.993, -7.273], [-1.54, 8.001, -7.266], [-3.058, 10.659, -7.261], [1.528, 7.995, -7.248], [1.533, 2.666, -7.243], [-0.01, 5.33, -7.24], [-1.533, 13.318, -7.244], [3.066, 5.334, -7.234], [-4.608, 7.994, -5.368], [-3.067, 10.656, -5.36], [-3.081, 5.333, -5.351], [-1.539, 8.001, -5.362], [-1.54, 2.667, -5.339], [-0.003, 5.331, -5.343], [0.004, -0.004, -5.348], [1.539, 2.663, -5.344], [-1.532, 11.543, -4.724], [1.544, 0.886, -4.723], [-0.001, 8.885, -4.724], [-3.076, 8.883, -4.724], [1.536, 6.219, -4.719], [-1.541, 6.222, -4.723], [3.078, 3.552, -4.719], [0.0, 3.553, -4.717], [-1.538, 11.546, -2.831], [1.538, 0.888, -2.831], [0.0, 8.882, -2.831], [-3.077, 8.882, -2.831], [1.538, 6.217, -2.831], [-1.538, 6.217, -2.831], [3.077, 3.553, -2.831], [0.0, 3.553, -2.831], [-3.077, 12.434, -2.204], [0.0, 1.776, -2.204], [-1.538, 9.77, -2.204], [-4.615, 9.77, -2.204], [0.0, 7.105, -2.204], [-3.077, 7.105, -2.204], [1.538, 4.441, -2.204], [-1.538, 4.441, -2.204], [-3.077, 12.434, -0.317], [0.0, 1.776, -0.317], [-1.538, 9.77, -0.317], [-4.615, 9.77, -0.317], [0.0, 7.105, -0.317], [-3.077, 7.105, -0.317], [1.538, 4.441, -0.317], [-1.538, 4.441, -0.317], [-4.615, 7.993, 0.307], [-3.077, 10.658, 0.307], [-3.077, 5.329, 0.307], [-1.538, 7.993, 0.307], [-1.538, 2.664, 0.307], [0.0, 5.329, 0.307], [0.0, 0.0, 0.307], [1.538, 2.664, 0.307], [-4.615, 7.993, 2.2], [-3.077, 10.658, 2.2], [-3.077, 5.329, 2.2], [-1.538, 7.993, 2.2], [-1.538, 2.664, 2.2], [0.0, 5.329, 2.2], [0.0, 0.0, 2.2], [1.538, 2.664, 2.2], [-3.077, 12.434, 2.831], [0.0, 1.776, 2.831], [-1.538, 9.77, 2.831], [-4.615, 9.77, 2.831], [0.0, 7.105, 2.831], [-3.077, 7.105, 2.831], [1.538, 4.441, 2.831], [-1.538, 4.441, 2.831], [-3.078, 12.433, 4.724], [0.002, 1.768, 4.714], [-1.537, 9.777, 4.712], [-4.618, 9.773, 4.718], [-0.002, 7.099, 4.72], [-3.076, 7.101, 4.712], [1.545, 4.436, 4.716], [-1.542, 4.436, 4.717], [-1.537, 11.55, 5.357], [1.536, 0.888, 5.361], [-0.002, 8.877, 5.342], [-3.071, 8.877, 5.324], [1.536, 6.214, 5.364], [-1.541, 6.212, 5.366], [3.08, 3.551, 5.357], [0.001, 3.55, 5.322], [0.006, 3.54, 7.189], [-3.076, 8.879, 7.192], [-0.011, 8.883, 7.219], [-1.543, 6.21, 7.259], [1.539, 6.204, 7.258], [3.095, 3.543, 7.255], [1.526, 0.884, 7.263], [-1.54, 11.567, 7.26], [-3.072, 10.648, 7.826], [-4.605, 7.982, 7.818], [1.543, 2.678, 7.852], [-0.002, 5.298, 7.859], [-1.531, 2.668, 7.855], [-1.544, 7.996, 7.87], [1.517, 7.994, 7.876], [0.002, 0.001, 7.904], [-3.211, 10.342, 9.662], [-4.451, 8.227, 9.67], [-1.144, 2.712, 9.706], [-0.042, 5.041, 9.724], [1.273, 2.787, 9.723], [1.385, 8.012, 9.74], [-1.512, 8.083, 9.756], [4.453, 2.827, 10.221], [-0.075, 6.872, 11.124], [-1.402, 9.961, 11.172], [-3.845, 11.909, 11.209], [-1.761, 4.432, 11.186], [-3.018, 7.129, 11.259], [1.756, 4.739, 11.865], [-4.131, 9.396, 12.311], [-2.348, 11.618, 13.524], [-0.23, 5.295, 13.523], [-1.446, 7.993, 13.421], [-2.941, 5.099, 13.515], [2.495, 3.25, 13.846], [-5.006, 11.09, 14.136], [-0.308, 2.64, 14.01], [0.082, 10.114, 13.983], [1.406, 5.064, 15.56], [-2.55, 9.519, 15.425], [-0.012, 7.427, 15.644], [2.094, 1.822, 16.221], [-5.182, 9.253, 15.996], [-1.456, 4.573, 16.018], [3.976, 3.803, 16.461], [-2.849, 6.872, 16.106], [-1.068, 9.142, 17.582], [1.025, 3.672, 17.839], [-2.277, 11.552, 17.962], [-0.339, 6.029, 18.041], [-1.646, 2.984, 18.142], [-3.743, 8.567, 18.18], [1.369, 8.091, 18.352], [0.718, 0.336, 18.752]]}, "structure_relaxed_in_r2scan": {"lattice_angstrom": [[4.615, 2.664, 0.0], [-6.153, 10.658, 0.0], [3.146, -0.573, 35.53]], "species": ["Sn", "Sn", "Rh", "Rh", "Sn", "Rh", "Sn", "Rh", "Rh", "Rh", "Sn", "Sn", "Rh", "Sn", "Rh", "Sn", "Si", "Si", "Si", "Si", "Si", "Si", "Si", "Si", "Si", "C", "C", "C", "C", "C", "C", "C", "C", "Si", "Si", "Si", "Si", "Si", "Si", "Si", "Si", "C", "C", "C", "C", "C", "C", "C", "C", "Si", "Si", "Si", "Si", "Si", "Si", "Si", "Si", "C", "C", "C", "C", "C", "C", "C", "C", "Si", "Si", "Si", "Si", "Si", "Si", "Si", "Si", "C", "C", "C", "C", "C", "C", "C", "C", "Si", "Si", "Si", "Si", "Si", "Si", "Si", "Si", "C", "C", "C", "C", "C", "C", "C", "C", "Si", "Si", "Si", "Si", "Si", "Si", "Si", "Si", "C", "C", "C", "C", "C", "C", "C", "C", "Si", "Si", "Si", "Si", "Si", "Si", "Si", "Si", "C", "C", "C", "C", "C", "C", "C", "C", "Si", "Si", "Si", "Si", "Si", "Si", "Si", "Si", "C", "C", "C", "C", "C", "C", "C", "C", "Si", "Si", "Si", "Si", "Si", "Si", "Si", "Sn", "Rh", "Rh", "Rh", "Rh", "Rh", "Sn", "Sn", "Sn", "Rh", "Sn", "Sn", "Rh", "Rh", "Sn", "Rh", "Sn", "Rh", "Rh", "Sn", "Sn", "Rh", "Rh", "Sn", "Sn", "Rh", "Rh", "Sn", "Sn", "Rh", "Rh", "Sn"], "cartesian_positions_angstrom": [[-0.639, 3.717, -15.535], [-5.683, 10.482, -15.429], [-4.399, 8.096, -15.422], [-1.963, 6.08, -15.238], [-2.574, 10.237, -15.176], [1.229, 5.809, -15.187], [-0.163, 8.163, -14.87], [1.49, 2.17, -14.512], [3.407, 4.118, -14.362], [-4.528, 10.013, -12.993], [-2.94, 7.772, -12.985], [-2.332, 4.643, -12.945], [-1.154, 9.912, -12.888], [1.275, 4.38, -12.905], [-0.334, 6.658, -12.776], [-2.69, 12.157, -12.78], [0.334, 1.368, -12.662], [-4.602, 9.803, -10.523], [-1.514, 9.783, -10.51], [-0.029, 7.087, -10.486], [0.029, 1.764, -10.349], [-1.571, 4.437, -10.335], [-3.097, 7.109, -10.361], [1.533, 4.434, -10.319], [-3.06, 12.44, -10.282], [-3.066, 8.902, -9.82], [-0.008, 8.862, -9.792], [-1.503, 11.551, -9.771], [-0.021, 3.548, -9.756], [1.511, 6.21, -9.743], [-1.56, 6.211, -9.749], [3.084, 3.569, -9.723], [-4.6, 11.542, -9.717], [-3.073, 8.888, -7.91], [-0.003, 8.877, -7.894], [-1.517, 11.541, -7.887], [1.526, 6.218, -7.856], [-1.55, 6.219, -7.862], [-4.607, 11.534, -7.85], [-0.012, 3.552, -7.846], [3.081, 3.557, -7.835], [-4.602, 7.99, -7.259], [-1.541, 7.997, -7.259], [-3.061, 10.654, -7.251], [1.53, 7.991, -7.241], [1.535, 2.664, -7.238], [-0.01, 5.328, -7.239], [-1.535, 13.316, -7.234], [3.068, 5.332, -7.226], [-4.608, 7.992, -5.361], [-3.069, 10.654, -5.356], [-3.081, 5.331, -5.349], [-1.54, 7.998, -5.36], [-1.54, 2.666, -5.338], [-0.004, 5.329, -5.345], [0.003, -0.006, -5.345], [1.538, 2.663, -5.344], [-1.533, 11.542, -4.719], [1.542, 0.885, -4.72], [-0.002, 8.882, -4.721], [-3.075, 8.881, -4.72], [1.535, 6.218, -4.716], [-1.54, 6.22, -4.721], [3.077, 3.552, -4.716], [0.0, 3.553, -4.714], [-1.538, 11.546, -2.831], [1.538, 0.888, -2.831], [0.0, 8.882, -2.831], [-3.077, 8.882, -2.831], [1.538, 6.217, -2.831], [-1.538, 6.217, -2.831], [3.077, 3.553, -2.831], [0.0, 3.553, -2.831], [-3.077, 12.434, -2.204], [0.0, 1.776, -2.204], [-1.538, 9.77, -2.204], [-4.615, 9.77, -2.204], [0.0, 7.105, -2.204], [-3.077, 7.105, -2.204], [1.538, 4.441, -2.204], [-1.538, 4.441, -2.204], [-3.077, 12.434, -0.317], [0.0, 1.776, -0.317], [-1.538, 9.77, -0.317], [-4.615, 9.77, -0.317], [0.0, 7.105, -0.317], [-3.077, 7.105, -0.317], [1.538, 4.441, -0.317], [-1.538, 4.441, -0.317], [-4.615, 7.993, 0.307], [-3.077, 10.658, 0.307], [-3.077, 5.329, 0.307], [-1.538, 7.993, 0.307], [-1.538, 2.664, 0.307], [0.0, 5.329, 0.307], [0.0, 0.0, 0.307], [1.538, 2.664, 0.307], [-4.615, 7.993, 2.2], [-3.077, 10.658, 2.2], [-3.077, 5.329, 2.2], [-1.538, 7.993, 2.2], [-1.538, 2.664, 2.2], [0.0, 5.329, 2.2], [0.0, 0.0, 2.2], [1.538, 2.664, 2.2], [-3.077, 12.434, 2.831], [0.0, 1.776, 2.831], [-1.538, 9.77, 2.831], [-4.615, 9.77, 2.831], [0.0, 7.105, 2.831], [-3.077, 7.105, 2.831], [1.538, 4.441, 2.831], [-1.538, 4.441, 2.831], [-3.075, 12.435, 4.722], [0.001, 1.771, 4.714], [-1.535, 9.776, 4.712], [-4.617, 9.777, 4.715], [-0.005, 7.102, 4.725], [-3.076, 7.1, 4.717], [1.545, 4.442, 4.719], [-1.546, 4.44, 4.724], [-1.533, 11.551, 5.345], [1.538, 0.894, 5.353], [-0.004, 8.877, 5.345], [-3.07, 8.879, 5.314], [1.531, 6.216, 5.367], [-1.542, 6.215, 5.376], [3.08, 3.553, 5.351], [0.0, 3.553, 5.321], [0.0, 3.54, 7.187], [-3.075, 8.889, 7.18], [-0.02, 8.887, 7.229], [-1.556, 6.223, 7.28], [1.531, 6.208, 7.267], [3.096, 3.544, 7.25], [1.536, 0.887, 7.255], [-1.532, 11.57, 7.243], [-3.062, 10.659, 7.81], [-4.601, 7.994, 7.806], [1.544, 2.683, 7.846], [-0.011, 5.295, 7.868], [-1.535, 2.666, 7.846], [-1.557, 8.013, 7.892], [1.506, 7.996, 7.891], [0.01, 0.004, 7.882], [-3.172, 10.35, 9.647], [-4.407, 8.233, 9.651], [-1.14, 2.713, 9.699], [-0.101, 5.078, 9.734], [1.244, 2.732, 9.714], [1.344, 7.975, 9.756], [-1.585, 8.129, 9.799], [4.449, 2.776, 10.192], [-0.153, 6.893, 11.136], [-1.361, 10.09, 11.173], [-3.86, 11.902, 11.182], [-1.778, 4.396, 11.186], [-3.103, 7.076, 11.264], [1.699, 4.658, 11.774], [-4.109, 9.412, 12.329], [-2.361, 11.658, 13.496], [-0.258, 5.299, 13.507], [-1.485, 7.999, 13.418], [-2.962, 5.063, 13.512], [2.486, 3.289, 13.831], [-5.036, 11.101, 14.155], [-0.32, 2.654, 13.982], [0.069, 10.111, 13.989], [1.358, 5.065, 15.559], [-2.601, 9.559, 15.43], [-0.023, 7.442, 15.639], [2.118, 1.837, 16.163], [-5.243, 9.245, 15.985], [-1.456, 4.614, 16.037], [3.915, 3.877, 16.41], [-2.876, 6.886, 16.116], [-1.093, 9.168, 17.563], [1.031, 3.617, 17.846], [-2.331, 11.641, 18.019], [-0.329, 6.031, 18.046], [-1.651, 3.012, 18.129], [-3.807, 8.604, 18.18], [1.352, 8.088, 18.382], [0.791, 0.443, 18.665]]}}, {"contact_face": "(210)", "contact_strains_percent": [6.8, 3.4], "area_angstrom2": 65.6, "formula": "C64Rh25Si72Sn22", "electron_barrier_eV": 1.36, "hole_barrier_eV": 1.55, "interface_energy_J_per_m2": 1.36, "rough_electron_barrier_at_the_opposite_face_eV": 1.41, "k_mesh": [6, 2, 1], "largest_force_eV_per_angstrom": 0.188, "relaxation_settled": true, "thickest_mixed_layer_angstrom": 0.2, "contact_atoms": 47, "contact_atoms_over_3.6_angstrom_from_the_semiconductors": 28, "structure_from_the_learned_potential": {"lattice_angstrom": [[4.615, 2.664, 0.0], [-6.153, 10.658, 0.0], [-0.133, -0.465, 35.333]], "species": ["Rh", "Rh", "Sn", "Sn", "Sn", "Sn", "Rh", "Sn", "Rh", "Rh", "Si", "Rh", "Rh", "Si", "Si", "Si", "Si", "Si", "Si", "Si", "Si", "C", "C", "C", "C", "C", "C", "C", "C", "Si", "Si", "Si", "Si", "Si", "Si", "Si", "Si", "C", "C", "C", "C", "C", "C", "C", "C", "Si", "Si", "Si", "Si", "Si", "Si", "Si", "Si", "C", "C", "C", "C", "C", "C", "C", "C", "Si", "Si", "Si", "Si", "Si", "Si", "Si", "Si", "C", "C", "C", "C", "C", "C", "C", "C", "Si", "Si", "Si", "Si", "Si", "Si", "Si", "Si", "C", "C", "C", "C", "C", "C", "C", "C", "Si", "Si", "Si", "Si", "Si", "Si", "Si", "Si", "C", "C", "C", "C", "C", "C", "C", "C", "Si", "Si", "Si", "Si", "Si", "Si", "Si", "Si", "C", "C", "C", "C", "C", "C", "C", "C", "Si", "Si", "Si", "Si", "Si", "Si", "Si", "Si", "C", "C", "C", "C", "C", "C", "C", "C", "Si", "Si", "Si", "Si", "Si", "Si", "Si", "Sn", "Rh", "Rh", "Rh", "Rh", "Rh", "Sn", "Sn", "Sn", "Sn", "Rh", "Rh", "Rh", "Sn", "Sn", "Sn", "Sn", "Rh", "Rh", "Rh", "Rh", "Sn", "Sn", "Sn", "Sn", "Rh", "Rh", "Rh", "Rh", "Sn", "Sn", "Sn", "Sn", "Rh", "Rh"], "cartesian_positions_angstrom": [[-2.994, 6.332, -15.111], [2.326, 5.673, -14.705], [-5.096, 10.76, -14.478], [-0.737, 10.277, -14.364], [-0.196, 4.394, -13.623], [2.48, 2.58, -13.176], [0.385, 6.84, -12.909], [-2.122, 7.43, -12.948], [-0.176, 1.846, -12.862], [-3.01, 9.824, -12.598], [2.349, 5.624, -12.288], [-1.379, 12.116, -12.406], [0.011, 9.461, -12.104], [-4.578, 9.785, -10.484], [0.031, 7.042, -10.5], [0.015, 1.784, -10.519], [-1.642, 9.818, -10.437], [-1.584, 4.359, -10.39], [3.141, 1.791, -10.379], [1.58, 4.478, -10.335], [-3.107, 7.113, -10.282], [1.571, 0.907, -9.833], [-1.55, 6.185, -9.834], [-1.514, 11.553, -9.742], [-0.049, 8.843, -9.817], [0.019, 3.557, -9.796], [-3.094, 8.878, -9.709], [3.112, 3.557, -9.754], [1.505, 6.224, -9.641], [-4.603, 11.556, -7.915], [-1.54, 6.204, -7.894], [-1.528, 11.554, -7.859], [0.004, 3.552, -7.891], [-0.018, 8.879, -7.895], [-3.082, 8.887, -7.842], [3.092, 3.557, -7.874], [1.527, 6.22, -7.812], [-4.618, 7.983, -7.248], [-3.075, 10.668, -7.25], [-1.539, 7.983, -7.261], [-6.134, 10.665, -7.256], [1.546, 2.666, -7.262], [-3.089, 5.347, -7.248], [-0.018, 5.321, -7.235], [-1.53, 2.666, -7.236], [-4.617, 7.99, -5.351], [-3.076, 10.665, -5.353], [-3.08, 5.337, -5.35], [-1.536, 7.99, -5.355], [-1.531, 2.664, -5.347], [-0.007, 5.324, -5.346], [0.01, 0.006, -5.357], [1.542, 2.665, -5.361], [-1.536, 11.55, -4.722], [1.542, 0.892, -4.718], [-0.004, 8.881, -4.717], [-3.076, 8.882, -4.727], [1.537, 6.218, -4.723], [-1.541, 6.218, -4.716], [3.08, 3.55, -4.722], [0.005, 3.55, -4.715], [-1.538, 11.546, -2.831], [1.538, 0.888, -2.831], [0.0, 8.882, -2.831], [-3.077, 8.882, -2.831], [1.538, 6.217, -2.831], [-1.538, 6.217, -2.831], [3.077, 3.553, -2.831], [0.0, 3.553, -2.831], [-3.077, 12.434, -2.204], [0.0, 1.776, -2.204], [-1.538, 9.77, -2.204], [-4.615, 9.77, -2.204], [0.0, 7.105, -2.204], [-3.077, 7.105, -2.204], [1.538, 4.441, -2.204], [-1.538, 4.441, -2.204], [-3.077, 12.434, -0.317], [0.0, 1.776, -0.317], [-1.538, 9.77, -0.317], [-4.615, 9.77, -0.317], [0.0, 7.105, -0.317], [-3.077, 7.105, -0.317], [1.538, 4.441, -0.317], [-1.538, 4.441, -0.317], [-4.615, 7.993, 0.307], [-3.077, 10.658, 0.307], [-3.077, 5.329, 0.307], [-1.538, 7.993, 0.307], [-1.538, 2.664, 0.307], [0.0, 5.329, 0.307], [0.0, 0.0, 0.307], [1.538, 2.664, 0.307], [-4.615, 7.993, 2.2], [-3.077, 10.658, 2.2], [-3.077, 5.329, 2.2], [-1.538, 7.993, 2.2], [-1.538, 2.664, 2.2], [0.0, 5.329, 2.2], [0.0, 0.0, 2.2], [1.538, 2.664, 2.2], [-3.077, 12.434, 2.831], [0.0, 1.776, 2.831], [-1.538, 9.77, 2.831], [-4.615, 9.77, 2.831], [0.0, 7.105, 2.831], [-3.077, 7.105, 2.831], [1.538, 4.441, 2.831], [-1.538, 4.441, 2.831], [-3.079, 12.431, 4.715], [-0.003, 1.77, 4.72], [-1.534, 9.768, 4.719], [-4.615, 9.772, 4.717], [-0.006, 7.104, 4.718], [-3.076, 7.105, 4.717], [1.54, 4.43, 4.717], [-1.533, 4.443, 4.719], [-1.538, 11.546, 5.341], [1.536, 0.891, 5.351], [0.01, 8.877, 5.356], [-3.075, 8.88, 5.342], [1.539, 6.219, 5.32], [-1.548, 6.219, 5.371], [3.074, 3.54, 5.359], [0.003, 3.544, 5.354], [1.539, 6.209, 7.184], [-3.08, 8.887, 7.229], [-1.538, 11.548, 7.225], [0.009, 8.892, 7.246], [0.008, 3.527, 7.252], [1.534, 0.899, 7.244], [-1.548, 6.23, 7.276], [3.068, 3.518, 7.261], [-0.006, 5.326, 7.8], [3.068, 5.305, 7.818], [-4.617, 8.015, 7.843], [-3.073, 10.659, 7.832], [-1.532, 8.018, 7.867], [-6.147, 10.65, 7.87], [1.536, 2.655, 7.912], [1.54, 7.975, 7.923], [0.253, 5.379, 9.63], [2.758, 5.276, 9.654], [-1.37, 8.46, 9.699], [-3.347, 10.625, 9.69], [1.557, 7.436, 9.761], [-0.224, 10.55, 9.739], [-5.821, 10.634, 9.735], [1.512, 2.712, 10.309], [-1.134, 4.32, 11.079], [-3.167, 8.746, 11.148], [-0.296, 7.118, 11.241], [-1.85, 11.597, 11.242], [-0.731, 1.389, 11.294], [-2.925, 6.242, 12.086], [1.345, 5.283, 12.464], [-4.459, 10.683, 12.542], [-1.346, 9.012, 13.062], [1.884, 2.63, 13.034], [-4.424, 8.328, 13.746], [0.732, 7.356, 14.103], [-0.505, 2.06, 14.065], [-2.16, 12.091, 14.319], [-1.728, 6.291, 14.933], [1.013, 4.713, 15.315], [-4.461, 11.052, 15.33], [-1.692, 8.942, 15.63], [-1.589, 3.8, 15.98], [3.16, 3.21, 16.127], [-4.23, 8.403, 16.301], [0.525, 7.722, 16.793], [0.598, 2.025, 17.134], [-2.686, 11.072, 17.319], [-1.819, 6.602, 17.67], [0.905, 4.638, 17.922], [-5.379, 10.128, 18.195], [-0.601, 9.596, 18.308], [-1.635, 4.002, 18.612], [3.017, 3.242, 19.026], [-3.068, 8.4, 19.198], [-0.141, 6.51, 19.751], [0.648, 2.243, 19.849], [-2.891, 11.116, 19.948]]}, "structure_relaxed_in_r2scan": {"lattice_angstrom": [[4.615, 2.664, 0.0], [-6.153, 10.658, 0.0], [-0.175, -0.534, 35.358]], "species": ["Rh", "Rh", "Sn", "Sn", "Sn", "Sn", "Rh", "Sn", "Rh", "Rh", "Si", "Rh", "Rh", "Si", "Si", "Si", "Si", "Si", "Si", "Si", "Si", "C", "C", "C", "C", "C", "C", "C", "C", "Si", "Si", "Si", "Si", "Si", "Si", "Si", "Si", "C", "C", "C", "C", "C", "C", "C", "C", "Si", "Si", "Si", "Si", "Si", "Si", "Si", "Si", "C", "C", "C", "C", "C", "C", "C", "C", "Si", "Si", "Si", "Si", "Si", "Si", "Si", "Si", "C", "C", "C", "C", "C", "C", "C", "C", "Si", "Si", "Si", "Si", "Si", "Si", "Si", "Si", "C", "C", "C", "C", "C", "C", "C", "C", "Si", "Si", "Si", "Si", "Si", "Si", "Si", "Si", "C", "C", "C", "C", "C", "C", "C", "C", "Si", "Si", "Si", "Si", "Si", "Si", "Si", "Si", "C", "C", "C", "C", "C", "C", "C", "C", "Si", "Si", "Si", "Si", "Si", "Si", "Si", "Si", "C", "C", "C", "C", "C", "C", "C", "C", "Si", "Si", "Si", "Si", "Si", "Si", "Si", "Sn", "Rh", "Rh", "Rh", "Rh", "Rh", "Sn", "Sn", "Sn", "Sn", "Rh", "Rh", "Rh", "Sn", "Sn", "Sn", "Sn", "Rh", "Rh", "Rh", "Rh", "Sn", "Sn", "Sn", "Sn", "Rh", "Rh", "Rh", "Rh", "Sn", "Sn", "Sn", "Sn", "Rh", "Rh"], "cartesian_positions_angstrom": [[-2.905, 6.445, -15.16], [2.298, 5.706, -14.738], [-5.072, 10.819, -14.502], [-0.711, 10.346, -14.356], [-0.232, 4.425, -13.682], [2.435, 2.632, -13.144], [0.388, 6.826, -12.891], [-2.162, 7.438, -12.926], [-0.196, 1.892, -12.877], [-3.06, 9.862, -12.759], [2.33, 5.621, -12.303], [-1.422, 12.187, -12.442], [-0.047, 9.439, -12.086], [-4.59, 9.766, -10.52], [0.041, 7.039, -10.498], [0.023, 1.773, -10.522], [-1.649, 9.814, -10.419], [-1.582, 4.365, -10.374], [3.14, 1.782, -10.376], [1.584, 4.462, -10.332], [-3.111, 7.104, -10.277], [1.569, 0.886, -9.828], [-1.544, 6.184, -9.836], [-1.519, 11.54, -9.725], [-0.049, 8.834, -9.806], [0.018, 3.557, -9.799], [-3.103, 8.869, -9.716], [3.121, 3.547, -9.755], [1.514, 6.208, -9.643], [-4.597, 11.551, -7.911], [-1.542, 6.2, -7.893], [-1.529, 11.547, -7.85], [0.005, 3.55, -7.895], [-0.022, 8.87, -7.884], [-3.088, 8.882, -7.845], [3.089, 3.551, -7.878], [1.527, 6.216, -7.816], [-4.619, 7.973, -7.239], [-3.073, 10.657, -7.239], [-1.545, 7.979, -7.254], [-6.135, 10.663, -7.26], [1.542, 2.666, -7.26], [-3.088, 5.342, -7.242], [-0.016, 5.321, -7.235], [-1.53, 2.663, -7.24], [-4.624, 7.991, -5.346], [-3.082, 10.662, -5.347], [-3.082, 5.337, -5.349], [-1.541, 7.988, -5.352], [-1.53, 2.66, -5.352], [-0.005, 5.325, -5.348], [0.015, 0.008, -5.363], [1.543, 2.67, -5.362], [-1.543, 11.554, -4.719], [1.541, 0.9, -4.715], [-0.006, 8.88, -4.717], [-3.081, 8.878, -4.723], [1.541, 6.219, -4.723], [-1.54, 6.214, -4.715], [3.086, 3.548, -4.72], [0.002, 3.553, -4.715], [-1.538, 11.546, -2.831], [1.538, 0.888, -2.831], [0.0, 8.882, -2.831], [-3.077, 8.882, -2.831], [1.538, 6.217, -2.831], [-1.538, 6.217, -2.831], [3.077, 3.553, -2.831], [0.0, 3.553, -2.831], [-3.077, 12.434, -2.204], [0.0, 1.776, -2.204], [-1.538, 9.77, -2.204], [-4.615, 9.77, -2.204], [0.0, 7.105, -2.204], [-3.077, 7.105, -2.204], [1.538, 4.441, -2.204], [-1.538, 4.441, -2.204], [-3.077, 12.434, -0.317], [0.0, 1.776, -0.317], [-1.538, 9.77, -0.317], [-4.615, 9.77, -0.317], [0.0, 7.105, -0.317], [-3.077, 7.105, -0.317], [1.538, 4.441, -0.317], [-1.538, 4.441, -0.317], [-4.615, 7.993, 0.307], [-3.077, 10.658, 0.307], [-3.077, 5.329, 0.307], [-1.538, 7.993, 0.307], [-1.538, 2.664, 0.307], [0.0, 5.329, 0.307], [0.0, 0.0, 0.307], [1.538, 2.664, 0.307], [-4.615, 7.993, 2.2], [-3.077, 10.658, 2.2], [-3.077, 5.329, 2.2], [-1.538, 7.993, 2.2], [-1.538, 2.664, 2.2], [0.0, 5.329, 2.2], [0.0, 0.0, 2.2], [1.538, 2.664, 2.2], [-3.077, 12.434, 2.831], [0.0, 1.776, 2.831], [-1.538, 9.77, 2.831], [-4.615, 9.77, 2.831], [0.0, 7.105, 2.831], [-3.077, 7.105, 2.831], [1.538, 4.441, 2.831], [-1.538, 4.441, 2.831], [-3.076, 12.431, 4.714], [-0.006, 1.775, 4.719], [-1.534, 9.771, 4.723], [-4.611, 9.774, 4.719], [-0.014, 7.113, 4.722], [-3.073, 7.109, 4.72], [1.544, 4.434, 4.718], [-1.535, 4.442, 4.723], [-1.536, 11.552, 5.34], [1.533, 0.898, 5.341], [0.015, 8.884, 5.358], [-3.073, 8.882, 5.345], [1.53, 6.225, 5.322], [-1.549, 6.215, 5.37], [3.075, 3.541, 5.355], [0.008, 3.549, 5.352], [1.538, 6.208, 7.185], [-3.077, 8.891, 7.232], [-1.539, 11.55, 7.224], [0.006, 8.901, 7.253], [0.003, 3.53, 7.252], [1.538, 0.902, 7.229], [-1.546, 6.226, 7.282], [3.069, 3.527, 7.253], [-0.002, 5.325, 7.814], [3.064, 5.311, 7.82], [-4.62, 8.028, 7.846], [-3.079, 10.661, 7.823], [-1.53, 8.016, 7.869], [-6.146, 10.66, 7.851], [1.537, 2.659, 7.898], [1.542, 7.972, 7.933], [0.258, 5.358, 9.654], [2.753, 5.286, 9.656], [-1.339, 8.449, 9.7], [-3.366, 10.609, 9.673], [1.571, 7.432, 9.773], [-0.224, 10.567, 9.746], [-5.85, 10.652, 9.714], [1.586, 2.659, 10.279], [-1.119, 4.3, 11.127], [-3.125, 8.76, 11.138], [-0.288, 7.081, 11.232], [-1.944, 11.655, 11.205], [-0.733, 1.412, 11.294], [-2.985, 6.262, 12.104], [1.361, 5.295, 12.491], [-4.522, 10.657, 12.548], [-1.398, 8.974, 13.104], [1.818, 2.616, 13.03], [-4.51, 8.323, 13.721], [0.712, 7.381, 14.11], [-0.54, 2.039, 14.085], [-2.244, 12.07, 14.302], [-1.71, 6.238, 14.942], [1.004, 4.654, 15.317], [-4.506, 11.007, 15.339], [-1.691, 8.913, 15.677], [-1.607, 3.756, 16.0], [3.118, 3.152, 16.162], [-4.256, 8.378, 16.269], [0.52, 7.684, 16.822], [0.551, 1.984, 17.122], [-2.7, 11.066, 17.308], [-1.815, 6.568, 17.679], [0.932, 4.604, 17.932], [-5.383, 10.095, 18.194], [-0.624, 9.586, 18.321], [-1.592, 3.951, 18.627], [2.966, 3.167, 19.054], [-3.094, 8.41, 19.156], [-0.143, 6.537, 19.77], [0.54, 2.182, 19.809], [-2.908, 11.104, 19.94]]}}], "notes_on_the_results": {"notes": ["the search could add or remove atoms at the chemical potentials given, as if from a reservoir, and the interface energy includes what that gained; had the two crystals been their only source, with pure elements left over, the same cells would give 1.79 J/m², or less if those elements reacted in turn"]}, "run_times": ["structure search with the learned potential PET-MAD, 2 runs (183 to 184 atoms): 620 to 628 s each on 16 vCPUs (AMD EPYC, Intel Xeon).", "r²SCAN relaxation in our DFT code, 2 runs (183 to 184 atoms): 420 to 681 s each on 16 vCPUs (Intel Xeon).", "r²SCAN single point in our DFT code (184 atoms): 626 s on 16 vCPUs (Intel Xeon).", "r²SCAN single point in our DFT code (183 atoms): 174 s on 16 vCPUs (Intel Xeon)."]}